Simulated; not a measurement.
{"formula": "Lu2Sn2O7", "space_group": "Fd-3m", "property": "barrier to an ion's migration", "of": {"ion": "Lu", "charge": 3, "mechanism": "vacancy", "path": "the easiest"}, "method": {"name": "HSE06 in a supercell, on paths from nudged elastic bands in the learned potential PET-MAD", "program": "The DFT code, with UPET 0.3.1 and ASE 3.30 for the paths", "known_error": "In our tests on 21 barriers of charged defects in insulators, nearly all of them vacancies, HSE06 missed the measured one by 0.16 eV on average and was too low in 17, where r²SCAN missed by 0.13 eV; none of those had a charge of over 2, for which supercells err more."}, "notes": ["The barrier is the least energy, above the lowest form of one isolated vacancy, at which the hops that were found join into an endless path. The energy to make the vacancy, its binding to other defects, and zero-point motion are left out.", "The potential's own values and the size corrections come from structures that the learned potential PET-MAD relaxed and DFT didn't. The potential was trained on r²SCAN, and has no notion of charge.", "Each energy has its own size correction, for the strain between the defect and its periodic copies, which the potential finds in a cell of 176 atoms. By a sum over point charges, the charge's interaction with its copies makes the barrier too high by about 1.0 eV divided by the static permittivity, which wasn't calculated.", "HSE06 samples the supercell's whole zone with one special k-point.", "The search follows a limited number of forms and hops, and can miss a lower path.", "Fixed settings of the search for hops, unless a run says otherwise: BFGS relaxes the defect's forms to 0.015 eV/Å or for 150 steps, whichever comes first. A band starts with 5 to 9 images between its ends, and has springs of 1 eV/Å² and the improved tangent. FIRE moves it to 0.3 eV/Å or for 25 steps, and then, with its top image climbing and looser limits for the others, to 0.04 eV/Å or for 80 steps. A band that passes a resting place is split there. A top image that hasn't settled is then moved on its own, by BFGS. A hop is given up if its ends relax to other places, if over 0.12 eV/Å is left on its top image, or if an atom jumps over 2.2 Å between images. In a larger cell BFGS relaxes each form and saddle to 0.01 eV/Å or for 110 steps, with a saddle kept from moving along its band. Any band still running 120 minutes into the search is stopped, and so is any relaxation at 180 minutes.", "Fixed settings of DFT's correction of a hop: it takes up to 10 quasi-Newton steps, which start from the potential's force constants and move no atom over 0.2 Å. They end once the next is predicted to change the energy by under 0.02 eV, or 0.06 after the last that is allowed, and that change is added. A saddle whose first forces reach 0.15 eV/Å (rms) is also tested by a step off it, if any step is left. HSE06 takes its own such steps after the semilocal functional's, from that one's geometry and force constants wherever it has settled the cell.", "The values leave out spin–orbit coupling.", "The remaining notes are on the crystal's structure and ground state.", "The gap in r²SCAN is typically 20 to 30% too narrow, by our tests."], "values": {"barrier_eV": 2.55, "path_crosses_the_crystal": "in all three directions", "hops_calculated_in_DFT": [{"between": "two Lu sites", "length_Å": 3.64, "direction": "along ⟨110⟩", "saddle_above_the_lowest_form_eV": 2.55}], "neighbours_of_the_moving_ion": {"at_the_limiting_saddle": "4 O at 2.04 to 2.21 Å, 2 more O at 2.75 Å and 3 Sn at 2.88 to 3.30 Å", "nearest_other_atom_there": "O at 3.00 Å", "nearest_O_there_had_they_not_moved": "1.67 to 2.27 Å", "nearest_O_when_it_is_on_its_lattice_site": "8 at 2.23 to 2.45 Å"}, "size_correction_in_the_barrier_eV": -0.06, "by_the_learned_potential_alone": {"barrier_eV": 2.7, "energies_along_the_limiting_hop_without_size_correction_eV": [0.0, 0.4, 1.76, 2.52, 2.76, 2.48, 1.58, 0.3, 0.0], "limiting_hop_bows_by_Å": 0.9}}, "structure": {"origin_choice": 2, "cell": {"a": 10.3}, "sites": [["Lu", "16c", 0, 0, 0], ["Sn", "16d", 0.5, 0.5, 0.5], ["O", "8a", 0.125, 0.125, 0.125], ["O", "48f", 0.4098, 0.125, 0.125]], "relaxed_in": "r²SCAN", "starting_structure": "a calculated one from the Materials Project"}, "ground_state": {"method": "r²SCAN", "program": "dft", "energy_above_hull_meV_per_atom": 0, "magnetic_order": "none"}, "notes_on_the_results": {"notes": ["The supercell has 88 atoms and repeats every 10.3 Å, with the crystal's lattice held. The vacancy is made by removing Lu³⁺, against a uniform background charge, so no polaron goes with it. A real vacancy may take a lower charge than that. The lattice is r²SCAN's, and HSE06's own could give another barrier. The potential has no notion of charge, so its own energies may be those of another charge.", "For comparison, r²SCAN by the DFT code puts the limiting saddle 2.61 eV above the same form of the vacancy, with the same correction for the cell's size, where HSE06 has 2.55. The semilocal functional's forces were already small for the vacancy, which it left as the potential had relaxed it.", "On the vacancy as the potential had relaxed it, HSE06 found forces of 0.17 eV/Å (rms), and took 1 step, which moved atoms by up to 0.03 Å. On the saddle as r²SCAN had relaxed it, HSE06 found forces of 0.11 eV/Å (rms), and took 1 step, which moved atoms by up to 0.04 Å.", "In the supercell the potential has 2.76 eV for the saddle that limits its own easiest path, and on the same structures, with no atom moved, a second potential, PET-OMat, has 2.65 eV."]}, "run_times": {"this_property": ["HSE06 single point, 5 runs: from 17 s (22 atoms, 16 k-points) to 2.3 min (87 atoms, 1 k-point, charged cell) on 16 vCPUs, summing to 6.0 min.", "r²SCAN single point, 4 runs: from 6 s (22 atoms, 16 k-points) to 22 s (87 atoms, 1 k-point, charged cell) on 4 vCPUs (AMD EPYC), summing to 70 s.", "The learned potential PET-MAD, relaxations and nudged elastic bands for a vacancy's hops (87 atoms, at least 1 path, minima and saddles relaxed again with 175 atoms): 2.6 min on 16 vCPUs (AMD EPYC).", "The learned potential PET-MAD, finite-difference Hessian to precondition DFT's steps, 2 runs (87 atoms): 1.9 min each on 4 vCPUs (AMD EPYC).", "Together these used 2.6 vCPU-hours."]}}